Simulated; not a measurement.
{"formula": "In2CrZr2S6", "space_group": "C2/m", "property": "effective masses", "method": {"name": "r²SCAN without spin–orbit coupling or phonons, as the bare bands' conductivity masses, averaged over each edge's carriers at 300 K", "program": "The DFT code and BoltzTraP2 26.3.1", "known_error": "We have no test on magnets, whose masses depend strongly on the functional."}, "notes": ["A carrier's mass is the harmonic mean over directions.", "The distance to the next band is the least at one k-point, among the states within 0.1 eV of the edge.", "Spin–orbit coupling on its heavy atoms can change the masses markedly.", "The moments are held in their order, which a real crystal may have lost at 300 K. Another order, even of nearly the same energy, can halve or double a heavy mass.", "The remaining notes are on the crystal's structure and ground state.", "r²SCAN can choose the wrong magnetic order, or give one to a crystal that really has none."], "caution": "Some of these results are doubtful; see the notes after them.", "values": {"electron_mass_mₑ": 1.2, "electron_masses_by_direction_mₑ": {"at 8° from a": 0.59, "along b": 1.9, "at 8° from the normal to the ab plane": 2.5}, "electron_density_of_states_mass_mₑ": 2.1, "effective_density_of_conduction_states_at_300_K_per_cm3": 7.6e+19, "distance_to_the_next_conduction_band_of_its_spin_eV": 0.03, "hole_mass_mₑ": 1.4, "hole_masses_by_direction_mₑ": {"along b": 0.82, "along c": 1.4, "normal to the bc plane": 4.3}, "hole_density_of_states_mass_mₑ": 1.9, "effective_density_of_valence_states_at_300_K_per_cm3": 6.5e+19, "distance_to_the_next_valence_band_of_its_spin_eV": 0.53}, "structure": {"cell": {"a": 6.346, "b": 11.029, "c": 7.746, "beta": 105.43}, "sites": [["In", "4g", 0, 0.1656, 0], ["Cr", "2c", 0, 0, 0.5], ["Zr", "4h", 0, 0.33, 0.5], ["S", "4i", 0.26, 0, 0.3156], ["S", "8j", 0.2359, 0.1672, 0.6986]], "relaxed_in": "r²SCAN", "starting_structure": "a calculated one from the Alexandria database"}, "ground_state": {"method": "r²SCAN", "program": "dft", "energy_above_hull_meV_per_atom": 51, "magnetic_order": "antiferromagnetic"}, "notes_on_the_results": {"notes": ["The gap of these bands, 0.10 eV, is well under HSE06's, 0.83, but HSE06 can overstate the gaps of such compounds, so either may be the nearer.", "The real crystal may be a metal, without these band edges.", "The magnetic cell is twice as large as the crystal's primitive cell. That folds the bands, so the next band can be the same one, brought from another wavevector.", "The remaining notes are on the crystal's structure and ground state.", "Calculated moments can open a gap as narrow as this crystal's in one that is really a metal, as r²SCAN's do in TaSe₂, though a real gap may also be wider."]}, "run_times": {"this_property": ["r²SCAN single point with band energies, 6 runs (22 atoms, 192 k-points, spin-polarised): from 22 s (bands at 1 k-point) to 2.7 min (bands at 258 k-points) on 16 vCPUs (AMD EPYC), summing to 10 min.", "BoltzTraP2, band interpolation and Boltzmann transport (22 atoms, 12 bands, 526 irreducible k-points): 5 s on 4 vCPUs (AMD EPYC).", "Together these used 2.8 vCPU-hours."]}}